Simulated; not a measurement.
{"fragment": "SiCl3F", "formula": "SiCl3F", "face": "HfSi(210)", "about": "Part of a network of reactions for the thermal atomic layer deposition of HfSi on itself. The slab was cut from the crystal at rev-vdW-DF2's lattice (a = 6.878, b = 3.778, c = 5.234 Å), and is 6.0 Å thick, with its lowest 42% of atoms held and Si outermost. In rev-vdW-DF2 it had the lowest surface energy of 39 endings of 9 low-index faces that aren't polar, each in its smallest cell, at chemical potentials midway between those of the film's equilibria with its two neighbouring solids. In rev-vdW-DF2's tests of this slab with Cl, CO and an adatom, a finer k-mesh than the energies' moved an energy of adsorption by up to 0.004 eV (0.2%), a wider cell (where the site was the same) by 0.009 eV (0.5%), and more held layers by 0.07 eV (4.1%), where the percentages are of those energies' mean size.", "method": "Plane-wave PAW DFT. rev-vdW-DF2 made the structures and vibrations, from starts that learned potentials proposed, and r²SCAN+rVV10, optB88-vdW and RPBE are single points on those structures. optB88-vdW is close kin to rev-vdW-DF2, so their agreement shows little, and RPBE has no dispersion, so it binds large fragments too weakly. A star marks what is adsorbed. Each fragment is alone in its cell on a clean face, where a film that grows is crowded and rough. Energies are electronic, with no zero-point energy unless they say so. The slab is Hf24Si24, with its lowest 20 atoms held, in a cell of 1.07 nm² by 25 Å, with a dipole correction. Its k-mesh is 2×2 shifted for structures and 3×3 for energies, which are extrapolated from a Gaussian smearing of 0.2 eV. Each energy had a search for lower electronic states. rev-vdW-DF2's also tested for a magnet, and the other methods have spin only where it found one. Free molecules and solids were relaxed in rev-vdW-DF2 too, in cells and meshes of their own, and each method has one cutoff for them and the slab. Atoms count as bonded within 1.22 times the sum of their covalent radii plus 0.1 Å, and hollows of different stacking aren't told apart. Wavenumbers are with the slab held still, so by the reduced mass the stretch of a bond to one of its atoms is too low, by up to about half where that atom is much the lighter.", "search": "The learned potential PET-MAD relaxed 112 starts, which were made by bringing the free molecule down onto the face, so a form that lies behind a barrier isn't among them. It then tried 96 changes to the lowest. Another learned potential relaxed 144 more starts. DFT relaxed 5 of the proposed structures.", "known_errors": ["Against 9 binding energies of H, O and small molecules on Ru, Rh and Ir, derived from measurements, the mean absolute error was 0.33 eV (29% of the mean size) in rev-vdW-DF2, 0.49 (43%) in r²SCAN+rVV10, 0.33 (29%) in optB88-vdW and 0.29 (25%) in RPBE. In rev-vdW-DF2, all of them were too strong. RPBE's error is mostly that of NH₃ and two alkanes, which it binds too weakly or not at all. In rev-vdW-DF2, 7 differences between them of over 0.2 eV (0.61 on average) were 25% off, and 100% had the right sign. So rev-vdW-DF2 missed our pass mark (0.2 eV and 25%, with differences under 50% off and 85% right in sign). Trends between faces are barely tested. No measured case had a halogen, a precursor or a large ligand, or was on Mo or a compound.", "A random 75 early fragments were searched again, about three times as hard and from another seed. In rev-vdW-DF2 that found a state over 0.1 eV lower (3% of a mean formation energy) in 6 of them, by at most 0.8 eV. The larger ones among them had had about 50 to 65 starts on PET-MAD, where later ones have 112."], "adsorption_energy_eV": {"reaction": "SiCl3F(g) → SiCl3F*", "rev-vdW-DF2": -0.61, "r²SCAN+rVV10": -0.65, "optB88-vdW": -0.69, "RPBE": 0.18, "range": "0.87 eV, 163% of their mean size (0.08 eV without RPBE)", "signs": "differ, but only by RPBE's"}, "formation_energy_eV": {"reaction": "HF(g) + SiH4(g) + 3 HCl(g) → SiCl3F* + 4 H2(g)", "rev-vdW-DF2": -4.24, "r²SCAN+rVV10": -4.51, "optB88-vdW": -4.46, "RPBE": -3.04, "range": "1.47 eV, 36% of their mean size (0.27 eV without RPBE)", "signs": "agree"}, "desorption": {"about": "Whole, by detailed balance with an ideal gas, assuming that every collision sticks with no barrier, on 15 sites a nm². It may react sooner. The adsorbate's atoms vibrate harmonically on a rigid slab, with imaginary modes and those under 50 cm⁻¹ raised to that, which understates the entropy of what is loosely bound.", "°C": [200, 300, 400], "rev-vdW-DF2_zero_point_change_on_adsorbing_eV": 0.02, "free_energy_of_adsorption_at_10_Pa_eV": {"rev-vdW-DF2": [0.63, 0.87, 1.11], "r²SCAN+rVV10": [0.58, 0.82, 1.06], "optB88-vdW": [0.54, 0.78, 1.02]}, "log10_rate_constant_per_s": {"rev-vdW-DF2": [10.5, 11.4, 12.0], "r²SCAN+rVV10": [10.0, 11.0, 11.7], "optB88-vdW": [9.5, 10.6, 11.4], "range": [1.0, 0.8, 0.6]}, "unbound_at_this_structure_or_too_weakly_bound_for_a_rate_in": ["RPBE"]}, "in_rev-vdW-DF2": {"bonded": "Cl to 1 Hf", "bonds_to_the_slab_Å": {"Cl5–Hf(s)": [2.81]}, "own_bonds_Å": {"F1–Si2": 1.59, "Si2–Cl3": 2.03, "Si2–Cl4": 2.02, "Si2–Cl5": 2.08}, "bader_charge_e": -0.1, "bader_charges_e": {"F1": -0.83, "Si2": 2.97, "Cl3": -0.75, "Cl4": -0.72, "Cl5": -0.76}, "work_function_eV": {"clean": 4.4, "with_it": 4.15}, "d_band_centre_of_the_bonded_atoms_when_clean_eV": 1.36, "largest_move_of_a_slab_atom_Å": 0.06, "wavenumbers_cm-1": "20 27 29 48 52 95 149 159 216 257 260 404 558 612 894", "poses_and_their_eV_above_it_on_the_structures_mesh": [["Cl to 1 Hf", 0.0], ["Cl to 1 Hf", 0.03], ["F to 1 Hf", 0.07]], "structure_Å": "F1 0.00 0.00 4.96; Si2 0.70 0.03 3.53; Cl3 0.49 1.89 2.74; Cl4 2.63 -0.52 3.75; Cl5 -0.35 -1.37 2.41; Hf(s) 0.04 -1.35 -0.37"}, "run_times": ["a search for a fragment's poses with the learned potential PET-MAD (53 atoms): 276 s on 16 vCPUs (AMD EPYC).", "relaxations with a learned potential, and not DFT (53 atoms): 18 s on one shared H100.", "rev-vdW-DF2 relaxation of a slab, 6 runs (48 to 53 atoms): 55 to 565 s each on 16 vCPUs (AMD EPYC, Intel Xeon).", "rev-vdW-DF2 single point on a slab, with a search for lower electronic states, 4 runs (48 to 53 atoms): 46 to 290 s each on 16 vCPUs (AMD EPYC, Intel Xeon).", "r²SCAN+rVV10 single point on a slab, with a search for lower electronic states, 2 runs (48 to 53 atoms): 94 to 128 s each on 16 vCPUs (AMD EPYC, Intel Xeon).", "optB88-vdW single point on a slab, with a search for lower electronic states, 2 runs (48 to 53 atoms): 55 to 90 s each on 16 vCPUs (Intel Xeon).", "RPBE single point on a slab, with a search for lower electronic states, 2 runs (48 to 53 atoms): 33 to 53 s each on 16 vCPUs (AMD EPYC, Intel Xeon).", "rev-vdW-DF2 force constants of an adsorbate by finite differences in the DFT code (53 atoms): 650 s on 16 vCPUs (Intel Xeon)."]}